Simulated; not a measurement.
{"formula": "Cd2UOsO8", "space_group": "Cmmm", "property": "orbital make-up of the electronic states", "method": {"name": "r²SCAN, with Löwdin's projections of the states", "program": "our DFT code", "known_error": "In our tests on 61 crystals, our DFT code and VASP agreed within 0.05 eV on a centre and 1 point on a share nine times in ten, but another choice of orbitals often changes a share by 10 to 60% of itself, and typically moves a centre by 0.1 eV, or by 0.3 for an early metal's d and 0.7 for a metal's p."}, "notes": ["Our DFT code projects the states on free atoms' orbitals, made orthogonal by Löwdin's method, and our own script averages over energy, so counts and shares are approximate.", "A shell's centre is the mean energy of the middle 80% of its filled states, over all its element's atoms, and its marks are the means around their 10% and 90% points. Its count includes its share of the bonds, so a formally empty shell has one too.", "What a shell has below the lowest energy that is counted, as in the 2s bands of N, O and F, is left out, so its count can be short.", "In our tests against measurement (in arXiv:1505.05245 and arXiv:2007.11150), r²SCAN put the d states of Zn and Cd 1.6 to 3.2 eV too high.", "Energies are from the valence-band top, and states are counted down to −12 eV, or −17 for Cd 4d. A shell may have gaps between its marks, so its centre is a mean and needn't be a level. Weight in a distant band can pull a mark far out, and the centre too.", "In reality the 5f states of U are much changed by spin–orbit coupling and by correlation, which are left out, so their figures are only a rough guide.", "The shares of the highest filled and the lowest empty state are means over any states that are degenerate with them. Those within 0.3 eV can differ, since a flatter band nearby can outweigh that state.", "The rest of the states lies in shells that aren't named, such as most elements' outer s, or in no orbital, as between the atoms. Most metals' empty p shells aren't projected on, so their neighbours' counts and shares take in part of that weight.", "The d shell of U is wide enough to take in part of the neighbours' states, so its weight in the filled states can be too high.", "These states are calculated without spin–orbit coupling, which would split Os 5d.", "The remaining notes are on the crystal's structure and ground state.", "Where empty 5f levels set the gap, that in r²SCAN can be far narrower than a hybrid functional's, and we haven't tested it against measurement."], "structure": {"cell": {"a": 6.977, "b": 7.096, "c": 6.494}, "sites": [["Cd", "4k", 0, 0, 0.2582], ["U", "2b", 0.5, 0, 0], ["Os", "2c", 0.5, 0, 0.5], ["O", "4g", 0.2196, 0, 0], ["O", "4h", 0.2448, 0, 0.5], ["O", "8n", 0, 0.3141, 0.2669]], "relaxed_in": "r²SCAN", "starting_structure": "a calculated one from the Alexandria database"}, "values": {"filled_shells": {"Cd 4d": {"electrons_per_atom": 9.9, "centre_eV": -7.8, "lower_mark_eV": -8.4, "upper_mark_eV": -5.7}, "U 6d": {"electrons_per_atom": 1.6, "centre_eV": -4.87, "lower_mark_eV": -7.3, "upper_mark_eV": -3.4}, "U 5f": {"electrons_per_atom": 2.5, "centre_eV": -3.21, "lower_mark_eV": -5.1, "upper_mark_eV": -1.3}, "Os 5d": {"electrons_per_atom": 5.1, "centre_eV": -5.27, "lower_mark_eV": -7.8, "upper_mark_eV": -0.3}, "O 2p": {"electrons_per_atom": 4.8, "centre_eV": -3.98, "lower_mark_eV": -7.1, "upper_mark_eV": -2.1}}, "shares_within_0.3_eV_of_the_valence_band_top_percent": {"O 2p": 40, "Os 5d": 39, "U 5f": 13, "Cd 4d": 2, "the rest": 6}, "shares_within_0.3_eV_of_the_conduction_band_bottom_percent": {"Os 5d": 46, "O 2p": 42, "U 5f": 5, "Cd 4d": 1, "the rest": 5}, "shares_of_the_highest_filled_state_percent": {"O 2p": 42, "Os 5d": 31, "U 5f": 17, "Cd 4d": 3, "the rest": 7}, "shares_of_the_lowest_empty_state_percent": {"Os 5d": 47, "O 2p": 41, "U 5f": 2, "Cd 4d": 1, "the rest": 9}}, "ground_state": {"method": "r²SCAN", "program": "our DFT code", "energy_above_hull_meV_per_atom": 45, "magnetic_order": "none"}, "run_times": {"this_property": ["Our DFT code, r²SCAN single point with density of states (12 atoms, 180 k-points, 1,089-point k-mesh for the density of states): 27 s on 16 vCPUs (Intel Xeon)."]}}